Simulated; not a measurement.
{"material": "amorphous Hf₀.₈P₀.₂O₂.₁ on monolayer WSe₂", "family": "amorphous insulators on monolayer channels", "design": {"channel": "WSe2", "host": "Hf", "guest": "P", "share": 0.2, "nitrogen": 0}, "what": "one cell of amorphous Hf₀.₈P₀.₂O₂.₁", "formula": "Hf24O63P6", "method": "Quenched from the melt with the learned potential PET-MAD, which also gave the vibrations, and relaxed with its cell in r²SCAN (our DFT code). The gap with vibrations is from one snapshot, so its difference from the gap at rest is noisy. A gap is at Γ. It passes over one filled level for every 20 anions, and up to as many empty ones that are spread over fewer than ten atoms. The optical permittivity is from r²SCAN in VASP.", "check_against_measurements": {"summary": "This method failed its check, against 20 barriers for holes by photoemission on MoS₂ and WS₂ of one or more layers. A change of insulator was 1.31 eV off (root mean square), where 0.5 was allowed and predicting no change gives 1.28. The values were 1.0 eV off, and the worst, one each of TiO₂ and ZnO, 2.5 eV. Three changes of channel on silica were 0.95 eV off, against 0.57. Six conduction edges by internal photoemission were from 0.4 eV too low to 1.4 eV too high. These figures are from before hydrogen was tethered to the anions in the melt. The channel's gap, which the barrier for electrons subtracts, is unchecked, as are the density, the permittivity and the bonds.", "properties": {}}, "caveats": ["By our own rule, a cell is partly crystallised if its cations' strongest Bragg peak is over half a perfect crystal's. Glassy ones have 0.15 to 0.4 of it, and some lie between.", "The hybrid's gaps of these glasses can miss those of real films by about 2 eV either way. Silica's is 9.9 eV against a measured 8.9 (Afanas'ev and Stesmans, 2000)."], "quench_ps": 13.8, "partly_crystallised": false, "density_g_cm3": 6.965, "optical_permittivity_zz": 3.355, "gap_ev": {"r2scan": 4.691, "hse06": 5.833, "dielectric_dependent_pbe0": 7.074, "dielectric_dependent_pbe0_with_vibrations": 7.148}, "cations": {"Hf": {"anions_around": 6.292, "median_bond_angstrom": 2.105}, "P": {"anions_around": 4.0, "median_bond_angstrom": 1.529}}, "largest_force_left_ev_angstrom": 0.036, "structure_from_learned_potential": {"lattice_angstrom": [[10.938, 0.0, 0.0], [0.0, 10.938, 0.0], [0.0, 0.0, 10.938]], "sites_fractional": [["O", 0.2142, 0.8597, 0.9366], ["Hf", 0.2103, 0.659, 0.6892], ["O", 0.9395, 0.4787, 0.5194], ["O", 0.3711, 0.6331, 0.3083], ["O", 0.7771, 0.9012, 0.1747], ["O", 0.3794, 0.3422, 0.9191], ["O", 0.0805, 0.0594, 0.0029], ["O", 0.8813, 0.9808, 0.9168], ["Hf", 0.0963, 0.2708, 0.286], ["Hf", 0.6474, 0.5899, 0.8784], ["Hf", 0.6669, 0.8006, 0.6156], ["Hf", 0.1013, 0.4055, 0.5549], ["O", 0.4995, 0.8783, 0.5638], ["O", 0.9401, 0.3797, 0.2475], ["O", 0.8576, 0.2419, 0.8409], ["Hf", 0.7186, 0.769, 0.2748], ["P", 0.2688, 0.0455, 0.4079], ["Hf", 0.4624, 0.157, 0.9078], ["O", 0.3846, 0.4372, 0.1459], ["O", 0.0552, 0.7225, 0.39], ["O", 0.5325, 0.6416, 0.5022], ["O", 0.8777, 0.4945, 0.7665], ["O", 0.227, 0.2668, 0.6053], ["Hf", 0.2083, 0.6085, 0.379], ["O", 0.5333, 0.6225, 0.7228], ["P", 0.0179, 0.7403, 0.2571], ["P", 0.694, 0.2076, 0.4806], ["Hf", 0.7962, 0.0754, 0.7823], ["O", 0.4529, 0.4415, 0.6019], ["O", 0.5241, 0.5064, 0.0053], ["O", 0.1349, 0.2452, 0.8849], ["O", 0.0186, 0.8694, 0.2094], ["Hf", 0.3888, 0.791, 0.9072], ["Hf", 0.7326, 0.2872, 0.9738], ["O", 0.2756, 0.6358, 0.8635], ["Hf", 0.0632, 0.9291, 0.8462], ["O", 0.556, 0.2247, 0.4849], ["O", 0.7395, 0.7918, 0.4537], ["Hf", 0.8357, 0.5062, 0.1394], ["O", 0.5358, 0.7869, 0.2608], ["O", 0.438, 0.1636, 0.7262], ["O", 0.9947, 0.2946, 0.6738], ["O", 0.1605, 0.4288, 0.3626], ["O", 0.0407, 0.2348, 0.459], ["Hf", 0.829, 0.3908, 0.6208], ["O", 1.0, 0.7865, 0.9623], ["O", 0.7853, 0.1451, 0.0989], ["O", 0.2008, 0.0178, 0.7249], ["O", 0.8001, 0.6137, 0.9815], ["O", 0.4456, 0.9683, 0.8571], ["P", 0.17, 0.1709, 0.9989], ["O", 0.2318, 0.5378, 0.5467], ["Hf", 0.0879, 0.1296, 0.61], ["Hf", 0.0079, 0.3829, 0.8527], ["O", 0.6453, 0.1367, 0.8846], ["O", 0.7311, 0.1129, 0.3854], ["O", 0.6629, 0.4107, 0.858], ["O", 0.3392, 0.7997, 0.7255], ["O", 0.2515, 0.1566, 0.3263], ["O", 0.1153, 0.4931, 0.7275], ["O", 0.2717, 0.7454, 0.5022], ["Hf", 0.4808, 0.6307, 0.1517], ["Hf", 0.8161, 0.2391, 0.2571], ["O", 0.7481, 0.2001, 0.6126], ["O", 0.2997, 0.1193, 0.9928], ["Hf", 0.377, 0.9724, 0.6834], ["Hf", 0.9208, 0.6616, 0.8415], ["Hf", 0.1586, 0.6895, 0.0039], ["O", 0.9686, 0.1328, 0.2372], ["Hf", 0.9073, 0.0027, 0.1067], ["O", 0.756, 0.71, 0.7596], ["O", 0.1551, 0.2538, 0.1093], ["O", 0.3319, 0.9382, 0.3453], ["P", 0.5459, 0.5461, 0.6036], ["O", 0.6744, 0.4938, 0.5982], ["O", 0.5486, 0.7231, 0.9719], ["P", 0.4479, 0.3877, 0.0322], ["O", 0.3584, 0.0831, 0.5165], ["O", 0.5339, 0.2725, 0.0507], ["O", 0.893, 0.6742, 0.235], ["O", 0.7052, 0.9559, 0.6813], ["O", 0.0466, 0.5548, 0.9431], ["Hf", 0.4046, 0.2633, 0.5847], ["O", 0.3358, 0.7143, 0.0755], ["O", 0.8936, 0.3893, 0.0054], ["Hf", 0.425, 0.7881, 0.4169], ["O", 0.7577, 0.3259, 0.4324], ["O", 0.1495, 0.0116, 0.4734], ["O", 0.117, 0.6584, 0.1904], ["O", 0.6717, 0.6044, 0.1964], ["O", 0.7204, 0.3673, 0.1571], ["O", 0.9668, 0.0308, 0.7042], ["O", 0.0586, 0.7591, 0.7366]]}, "structure_after_r2scan": {"lattice_angstrom": [[11.19, 0.133, -0.012], [0.133, 10.686, -0.052], [-0.012, -0.052, 10.923]], "sites_fractional": [["O", 0.2144, 0.857, 0.9348], ["Hf", 0.2039, 0.655, 0.692], ["O", 0.9335, 0.4817, 0.5225], ["O", 0.3742, 0.631, 0.3067], ["O", 0.7801, 0.8977, 0.1678], ["O", 0.3898, 0.3412, 0.9192], ["O", 0.0836, 0.0615, 0.9988], ["O", 0.8842, 0.9795, 0.9067], ["Hf", 0.0912, 0.2682, 0.2829], ["Hf", 0.6509, 0.5978, 0.8843], ["Hf", 0.6637, 0.7975, 0.6162], ["Hf", 0.0956, 0.4084, 0.5501], ["O", 0.4971, 0.875, 0.5689], ["O", 0.9346, 0.3767, 0.2493], ["O", 0.8563, 0.2456, 0.8321], ["Hf", 0.7169, 0.7703, 0.2731], ["P", 0.2729, 0.0468, 0.4054], ["Hf", 0.4672, 0.1503, 0.9071], ["O", 0.3945, 0.4345, 0.1478], ["O", 0.0544, 0.7166, 0.396], ["O", 0.5266, 0.6349, 0.5054], ["O", 0.8796, 0.5025, 0.7686], ["O", 0.2252, 0.2682, 0.6027], ["Hf", 0.2132, 0.6095, 0.377], ["O", 0.5368, 0.635, 0.7286], ["P", 0.0163, 0.7374, 0.2641], ["P", 0.6917, 0.2131, 0.4794], ["Hf", 0.7989, 0.0755, 0.7723], ["O", 0.4508, 0.4449, 0.6213], ["O", 0.531, 0.5041, 0.0071], ["O", 0.1376, 0.249, 0.8823], ["O", 0.0151, 0.8705, 0.2215], ["Hf", 0.3833, 0.7823, 0.9043], ["Hf", 0.7348, 0.2852, 0.9708], ["O", 0.2705, 0.6275, 0.8635], ["Hf", 0.065, 0.934, 0.8424], ["O", 0.557, 0.2319, 0.4943], ["O", 0.7319, 0.7841, 0.4533], ["Hf", 0.8357, 0.5044, 0.1419], ["O", 0.5372, 0.7883, 0.2612], ["O", 0.4318, 0.1639, 0.7279], ["O", 0.9957, 0.2958, 0.6716], ["O", 0.1529, 0.4299, 0.3593], ["O", 0.0399, 0.2335, 0.4561], ["Hf", 0.8286, 0.3934, 0.6254], ["O", 0.0022, 0.7977, 0.9759], ["O", 0.792, 0.1401, 0.092], ["O", 0.1989, 0.0197, 0.7259], ["O", 0.8001, 0.6216, 0.9871], ["O", 0.4445, 0.961, 0.8534], ["P", 0.1732, 0.1721, 0.9957], ["O", 0.23, 0.5359, 0.5448], ["Hf", 0.0888, 0.1295, 0.6074], ["Hf", 0.0055, 0.3848, 0.8524], ["O", 0.6477, 0.1361, 0.8754], ["O", 0.7243, 0.114, 0.3825], ["O", 0.6699, 0.4163, 0.8575], ["O", 0.3308, 0.795, 0.7231], ["O", 0.2502, 0.1596, 0.3249], ["O", 0.1109, 0.4943, 0.7253], ["O", 0.2737, 0.7488, 0.494], ["Hf", 0.4824, 0.6318, 0.1522], ["Hf", 0.8151, 0.2325, 0.2544], ["O", 0.7517, 0.2013, 0.6085], ["O", 0.301, 0.1194, 0.9879], ["Hf", 0.3716, 0.9694, 0.6824], ["Hf", 0.9162, 0.6719, 0.8516], ["Hf", 0.1587, 0.6896, 0.0068], ["O", 0.9677, 0.1275, 0.2341], ["Hf", 0.9117, 0.9909, 0.0995], ["O", 0.7547, 0.7169, 0.7668], ["O", 0.1552, 0.256, 0.1077], ["O", 0.3378, 0.9391, 0.3398], ["P", 0.5436, 0.5469, 0.6133], ["O", 0.6698, 0.4923, 0.608], ["O", 0.5438, 0.7266, 0.9788], ["P", 0.457, 0.3851, 0.0334], ["O", 0.3614, 0.0845, 0.5137], ["O", 0.5405, 0.2652, 0.051], ["O", 0.895, 0.6722, 0.2403], ["O", 0.7084, 0.957, 0.6704], ["O", 0.0434, 0.5582, 0.9447], ["Hf", 0.3998, 0.2659, 0.5869], ["O", 0.3339, 0.7079, 0.074], ["O", 0.8933, 0.3885, 0.0041], ["Hf", 0.4271, 0.7857, 0.4164], ["O", 0.7533, 0.331, 0.4303], ["O", 0.1596, 0.0089, 0.4727], ["O", 0.1167, 0.6581, 0.1934], ["O", 0.6744, 0.6036, 0.197], ["O", 0.7224, 0.3647, 0.1538], ["O", 0.9688, 0.0315, 0.6983], ["O", 0.0559, 0.7605, 0.7448]]}, "run_times": ["r²SCAN and HSE06 on the channel in our DFT code, 2 runs (3 to 12 atoms): 24 to 45 s each on 16 vCPUs (AMD EPYC, Intel Xeon).", "melt, quench and vibrations of the glass with PET-MAD, 6 runs (93 atoms): 1,009 to 1,897 s each on 4 vCPUs (AMD EPYC, Intel Xeon).", "r²SCAN relaxation of the glass in our DFT code, 6 runs (93 atoms): 113 to 845 s each on 16 vCPUs (AMD EPYC).", "levels of the glass in our DFT code, once with HSE06 and twice with dielectric-dependent PBE0, 6 runs (93 atoms): 370 to 1,429 s each on 16 vCPUs (AMD EPYC, Intel Xeon).", "melt and quench of the film with PET-MAD, 16 runs (136 atoms): 2,160 to 2,617 s each on 4 vCPUs (AMD EPYC).", "relaxation of the sheet on the film with PET-MAD and D3, 16 runs (172 atoms): 290 to 881 s each on 4 vCPUs (AMD EPYC, Intel Xeon).", "r²SCAN+rVV10 relaxation of the stack in our DFT code, 16 runs (172 atoms): 101 to 336 s each on 16 vCPUs (AMD EPYC, Intel Xeon)."]}